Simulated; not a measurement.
{"formula": "Sc2Ir5InSi2", "space_group": "P4/mbm", "property": "electric field gradients and quadrupole couplings", "method": {"name": "r²SCAN", "program": "dft", "known_error": "These runs use's own PAW data, which differ from the ground state's."}, "notes": ["The gradients are for atoms at rest. Vzz is the tensor's principal value of largest size. A coupling is the size of eQVzz/h, for the isotope's tabulated quadrupole moment Q (Stone, IAEA, INDC(NDS)-0833, 2021). A site's number counts its element's sites in the structure's order.", "Spin–orbit coupling is left out, which can move the gradients at and beside Ir and In. In our tests it moved some heavy elements' by next to nothing, and Bi's in Bi₂Se₃ by over half."], "caution": "Some of these results are doubtful; see the notes after them.", "structure": {"cell": {"a": 9.476, "c": 3.502}, "sites": [["Sc", "4g", 0.1741, 0.6741, 0], ["Ir", "2c", 0, 0.5, 0.5], ["Ir", "8j", 0.0709, 0.2139, 0.5], ["In", "2a", 0, 0, 0], ["Si", "4g", 0.3754, 0.8754, 0]], "relaxed_in": "r²SCAN", "starting_structure": "a calculated one from the Alexandria database"}, "values": {"sites": {"Sc": {"Vzz_1e21_V_per_m2": 1.94, "asymmetry": 0.27, "isotope": "45Sc", "quadrupole_coupling_size_MHz": 10.3, "highest_NQR_line_MHz": 2.2}, "Ir1": {"Vzz_1e21_V_per_m2": 16.9, "asymmetry": 0.59, "Vzz_axis": "along c", "isotope": "191Ir", "quadrupole_coupling_size_MHz": 333, "highest_NQR_line_MHz": 176}, "Ir2": {"Vzz_1e21_V_per_m2": 18.4, "asymmetry": 0.65, "Vzz_axis": "along c", "isotope": "191Ir", "quadrupole_coupling_size_MHz": 363, "highest_NQR_line_MHz": 194}, "In": {"Vzz_1e21_V_per_m2": 1.58, "asymmetry": 0.0, "isotope": "115In", "quadrupole_coupling_size_MHz": 29.5, "highest_NQR_line_MHz": 4.92}, "Si": {"Vzz_1e21_V_per_m2": -2.03, "asymmetry": 0.45}}}, "ground_state": {"method": "r²SCAN", "program": "dft", "energy_above_hull_meV_per_atom": 9, "magnetic_order": "none"}, "notes_on_the_results": {"notes": ["By Löwdin's projections in the DFT code, Ir1's d orbitals hold 8.11 electrons, and dxy + dx²−y² − (dxz + dyz)/2 − dz² is −0.05, with z along the axis of Vzz; Ir2's d orbitals hold 8.14 electrons, and dxy + dx²−y² − (dxz + dyz)/2 − dz² is −0.05, with z along the axis of Vzz. These counts move charge from anions to cations, so they compare only between sites with like neighbours, and to about 0.03 electron. A positive imbalance makes Vzz more positive, but uneven p orbitals, which aren't counted, often outweigh it.", "The gradient at Ir1 and Ir2 is less sure than the known error says.", "At Sc, In and Si, a coarser mesh of k-points may change the gradient by up to a quarter, or by 0.04 × 10²¹ V/m² where it is small."]}, "run_times": {"this_property": ["r²SCAN single point with electric field gradients (20 atoms, 576 k-points): 2.3 min on 4 vCPUs (Intel Xeon).", "r²SCAN single point with electric field gradients on a coarser k-mesh as a check (20 atoms, 288 k-points): 64 s on 4 vCPUs (Intel Xeon).", "r²SCAN single point (20 atoms, 288 k-points): 18 s on 16 vCPUs (AMD EPYC).", "Together these used 18 vCPU-minutes."]}}